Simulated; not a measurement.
{"formula": "NaAgGeBr4", "space_group": "Imma", "property": "band gap", "method": {"name": "HSE06, without phonons or spin–orbit coupling, but for the values that name the coupling", "program": "dft", "known_error": "In our tests on 80 compounds of Cu or Ag, HSE06 missed the measured gap by 0.35 eV on average, and was usually too narrow."}, "notes": ["Coordinates of k are in the reciprocal axes of the conventional cell."], "values": {"band_gap_eV": 3.15, "gap_type": "indirect", "valence_top_at": "zone-boundary point k = (0, 0, 1)", "conduction_bottom_at": "zone-boundary point k = (0.5, 0, 0.5)", "least_direct_gap_eV": 3.34, "least_direct_gap_at": "zone-boundary point k = (0.5, 0, 0.5)", "band_gap_with_spin_orbit_eV": 3.13}, "structure": {"cell": {"a": 8.17, "b": 8.233, "c": 12.015}, "sites": [["Na", "4c", 0.25, 0.25, 0.25], ["Ag", "4e", 0, 0.25, 0.6363], ["Ge", "4a", 0, 0, 0], ["Br", "8h", 0, 0.0074, 0.2311], ["Br", "8i", 0.2404, 0.25, 1.0037]], "relaxed_in": "r²SCAN+rVV10", "starting_structure": "a calculated one from the Alexandria database"}, "ground_state": {"method": "r²SCAN+rVV10", "program": "dft", "energy_above_hull_meV_per_atom": 38, "band_gap_eV": 2.54, "magnetic_order": "none"}, "notes_on_the_results": {"notes": ["The gap with spin–orbit coupling is HSE06's, less the 0.02 eV that the coupling takes from the gap in r²SCAN on this structure."]}, "run_times": {"this_property": ["HSE06 single point with band energies (14 atoms, 3×3×3 k-mesh, bands at 7 k-points): 28 s on 16 vCPUs (Intel Xeon).", "r²SCAN single point, 2 runs (14 atoms): 12 s (3×3×3 k-mesh) and 25 s (5×5×5 k-mesh) on 4 vCPUs (Intel Xeon).", "r²SCAN single point with band energies (14 atoms, 3×3×3 k-mesh, bands at 55 k-points): 14 s on 16 vCPUs (Intel Xeon).", "r²SCAN single point with band energies, 2 runs (14 atoms, 3×3×3 k-mesh): 24 s (bands at 32 k-points) and 47 s (bands at 22 k-points) on 4 vCPUs (Intel Xeon).", "r²SCAN+SOC single point with band energies (14 atoms, 3×3×3 k-mesh, with a search for the band edges over many further k-points): 16 s on 16 vCPUs (Intel Xeon).", "Together these used 23 vCPU-minutes.", "Of these, the runs added for a study of the band edges with spin–orbit coupling (methods run: r²SCAN, r²SCAN+SOC) used 15 vCPU-minutes.", "A calculation may also rest on runs that weren't added for it."]}}